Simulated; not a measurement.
{"material": "amorphous Al₁O₀.₃₃N₀.₇₈ on InGaP₂", "family": "amorphous insulators on silicon, germanium and other cubic channels", "design": {"channel": "InGaP2", "host": "Al", "guest": "Al", "share": 0.2, "nitrogen": 0.7}, "what": "one periodic stack of amorphous Al₁O₀.₃₃N₀.₇₈ and InGaP₂(001), with two interfaces", "formula": "Al84Ga24In24N72O30P40", "method": "A stack is periodic, with two abrupt interfaces on InGaP₂(001), and has no native oxide, interlayer, hydrogen or fixed charge. Both of the channel's faces end in Ga and In. The insulator has just enough extra anions to take the electrons of the faces' cut bonds. The channel is an unstrained, ordered cell of eight atoms, and not a random alloy. The insulator was melted and quenched between the faces by the learned potential PET-MAD, with every mass set to 25 u, under restraints that keep the channel whole, its back bonds free of anions, the anions apart and the film unpolarised. Then r²SCAN relaxed it for up to about eight steps at one k-point, with the channel's inner planes held, and lined up the two sides by the potentials at their atoms. The insulator's edges are medians over 6 cells of the glass alone, which PET-MAD quenched and r²SCAN relaxed. They are from PBE0 with 1/ε∞ of exact exchange, in one snapshot of PET-MAD's zero-point and 300 K vibrations. The channel's edges are HSE06's at r²SCAN's lattice, with the valence edge raised as spin–orbit coupling raises r²SCAN's. The code is our DFT code, but for the channel's lattice and spin–orbit shift and the glass's ε∞, which are VASP's.", "check_against_measurements": {"summary": "This method failed its check, against internal photoemission from one group on 12 channels and photoemission from seven groups on silicon. Between channels, a change in the insulator's conduction edge over the channel's valence edge was 0.68 eV off (root mean square), where 0.5 was allowed and predicting no change gives 0.70. A change of insulator was 0.69 eV off for electrons, against 0.64, and 0.87 for holes, against 0.92. Without silica, both were about twice as far off as predicting no change. Against internal photoemission, the conduction edges of insulators other than silica lay 0.5 eV too low on silicon, on average, and 0.5 eV too high on germanium. Barriers for holes were 0.7 eV too high on average, and Al₂O₃'s and HfO₂'s on silicon 0.9 to 2.3 eV too high. Nine of the alloy channels weren't compared, SiGe among them. The channel's gap, which the barrier for electrons subtracts, is unchecked, as are the density, the permittivity and the bonds.", "properties": {}}, "caveats": ["The potential feels no long-range field, and it sets where the ions near the interface end up, and so the interface's dipole. Melting eight pairs again in r²SCAN moved their mean barriers by up to 0.7 eV, and the standard errors leave that out.", "A stack has a gap if r²SCAN gives it over 0.3 eV at its one k-point. The others are averaged in, and the mean is unsound if they are the majority.", "By our own rule, a cell is partly crystallised if its cations' strongest Bragg peak is over half a perfect crystal's. Glassy ones have 0.15 to 0.4 of it, and some lie between.", "The hybrid's gaps of these glasses can miss those of real films by about 2 eV either way. Silica's is 9.9 eV against a measured 8.9 (Afanas'ev and Stesmans, 2000)."], "this_stack": {"electron_barrier_ev": 0.725, "hole_barrier_ev": 1.895, "r2scan_gap_at_one_k_point_ev": 1.818}, "mean_of_all_stacks": {"electron_barrier_ev": 1.311, "hole_barrier_ev": 1.311, "percent_with_a_gap": 90.0}, "partly_crystallised": false, "strongest_bragg_peak_of_the_cations": 0.154, "mean_atom_of_the_channel_faces": {"bonds_to_insulator_anions": 1.938, "bonds_to_insulator_cations": 0.688, "bonds_along_the_face": 0.0, "share_with_under_four_bonds": 0.188}, "largest_force_left_ev_angstrom": 0.119, "quench_ps": 13.8, "structure_from_learned_potential": {"lattice_angstrom": [[11.355, 0.0, 0.0], [0.0, 11.355, 0.0], [0.0, 0.0, 33.755]], "sites_fractional": [["Ga", 0.9704, 0.0308, 0.4355], ["In", 0.239, 0.2308, 0.4306], ["Ga", 0.0216, 0.508, 0.4202], ["In", 0.2622, 0.7467, 0.4334], ["Ga", 0.511, 0.0067, 0.415], ["In", 0.7666, 0.2988, 0.4258], ["Ga", 0.5422, 0.5476, 0.4172], ["In", 0.7702, 0.7483, 0.4146], ["P", 0.128, 0.3696, 0.3798], ["P", 0.3864, 0.1345, 0.3812], ["P", 0.1121, 0.8793, 0.3879], ["P", 0.3933, 0.6433, 0.3802], ["P", 0.6169, 0.3848, 0.3792], ["P", 0.8733, 0.1378, 0.3839], ["P", 0.625, 0.8777, 0.3768], ["P", 0.9051, 0.6246, 0.375], ["Ga", 0.0037, 0.2531, 0.3385], ["In", 0.2445, 0.9968, 0.3404], ["Ga", 0.0141, 0.7602, 0.3378], ["In", 0.2574, 0.5056, 0.3388], ["Ga", 0.5025, 0.2551, 0.3369], ["In", 0.7572, 0.0092, 0.3364], ["Ga", 0.5031, 0.7548, 0.3353], ["In", 0.7562, 0.5042, 0.336], ["P", 0.1144, 0.125, 0.2943], ["P", 0.3856, 0.375, 0.2943], ["P", 0.1144, 0.625, 0.2943], ["P", 0.3856, 0.875, 0.2943], ["P", 0.6144, 0.125, 0.2943], ["P", 0.8856, 0.375, 0.2943], ["P", 0.6144, 0.625, 0.2943], ["P", 0.8856, 0.875, 0.2943], ["Ga", 0.0, 0.0, 0.2523], ["In", 0.25, 0.25, 0.2523], ["Ga", 0.0, 0.5, 0.2523], ["In", 0.25, 0.75, 0.2523], ["Ga", 0.5, 0.0, 0.2523], ["In", 0.75, 0.25, 0.2523], ["Ga", 0.5, 0.5, 0.2523], ["In", 0.75, 0.75, 0.2523], ["P", 0.1144, 0.375, 0.2102], ["P", 0.3856, 0.125, 0.2102], ["P", 0.1144, 0.875, 0.2102], ["P", 0.3856, 0.625, 0.2102], ["P", 0.6144, 0.375, 0.2102], ["P", 0.8856, 0.125, 0.2102], ["P", 0.6144, 0.875, 0.2102], ["P", 0.8856, 0.625, 0.2102], ["Ga", 0.0, 0.25, 0.1682], ["In", 0.25, 0.0, 0.1682], ["Ga", 0.0, 0.75, 0.1682], ["In", 0.25, 0.5, 0.1682], ["Ga", 0.5, 0.25, 0.1682], ["In", 0.75, 0.0, 0.1682], ["Ga", 0.5, 0.75, 0.1682], ["In", 0.75, 0.5, 0.1682], ["P", 0.1144, 0.125, 0.1261], ["P", 0.3856, 0.375, 0.1261], ["P", 0.1144, 0.625, 0.1261], ["P", 0.3856, 0.875, 0.1261], ["P", 0.6144, 0.125, 0.1261], ["P", 0.8856, 0.375, 0.1261], ["P", 0.6144, 0.625, 0.1261], ["P", 0.8856, 0.875, 0.1261], ["Ga", 0.9948, 0.0036, 0.0855], ["In", 0.242, 0.258, 0.0841], ["Ga", 0.9981, 0.5062, 0.0825], ["In", 0.2595, 0.7412, 0.0832], ["Ga", 0.5054, 0.9938, 0.0833], ["In", 0.7483, 0.2486, 0.0815], ["Ga", 0.5012, 0.4988, 0.0836], ["In", 0.7488, 0.7557, 0.0806], ["P", 0.1097, 0.3846, 0.0412], ["P", 0.3824, 0.1202, 0.0462], ["P", 0.1193, 0.8783, 0.0464], ["P", 0.3867, 0.6106, 0.0387], ["P", 0.6194, 0.3841, 0.0375], ["P", 0.8801, 0.1147, 0.0401], ["P", 0.6211, 0.8837, 0.0343], ["P", 0.8869, 0.6344, 0.0353], ["Ga", 0.991, 0.2526, 0.0006], ["In", 0.2167, 0.0306, 0.0047], ["Ga", 0.0004, 0.7844, 0.9992], ["In", 0.2497, 0.4866, 0.9907], ["Ga", 0.4567, 0.2813, 0.0121], ["In", 0.7731, 0.0041, 0.9799], ["Ga", 0.5275, 0.7194, 0.0008], ["In", 0.7667, 0.4949, 0.9866], ["N", 0.9289, 0.6185, 0.6068], ["N", 0.8888, 0.7338, 0.475], ["N", 0.7357, 0.0127, 0.6877], ["N", 0.6873, 0.3347, 0.5756], ["Al", 0.2195, 0.5903, 0.6652], ["N", 0.1988, 0.1149, 0.768], ["N", 0.668, 0.6185, 0.4447], ["O", 0.4098, 0.3687, 0.7143], ["Al", 0.2006, 0.6316, 0.5643], ["N", 0.4012, 0.5944, 0.8789], ["N", 0.2922, 0.1174, 0.4975], ["Al", 0.8394, 0.3843, 0.5028], ["O", 0.6286, 0.1848, 0.8064], ["Al", 0.326, 0.0853, 0.8034], ["Al", 0.5575, 0.2879, 0.6092], ["Al", 0.2517, 0.2195, 0.952], ["N", 0.1719, 0.8554, 0.491], ["O", 0.2199, 0.7592, 0.6607], ["N", 0.5049, 0.8136, 0.8832], ["N", 0.9187, 0.9934, 0.4893], ["N", 0.0781, 0.0047, 0.8904], ["O", 0.8939, 0.0716, 0.8276], ["N", 0.3747, 0.9675, 0.6243], ["Al", 0.4532, 0.6606, 0.6929], ["N", 0.8425, 0.2963, 0.783], ["Al", 0.3559, 0.8729, 0.8624], ["O", 0.9169, 0.0677, 0.7459], ["N", 0.3316, 0.0345, 0.8557], ["Al", 0.0081, 0.0406, 0.9406], ["Al", 0.8907, 0.6433, 0.8858], ["Al", 0.8399, 0.8593, 0.5052], ["Al", 0.0572, 0.7235, 0.4849], ["Al", 0.1508, 0.149, 0.6931], ["Al", 0.5624, 0.5706, 0.773], ["O", 0.2709, 0.7683, 0.5727], ["N", 0.0413, 0.2665, 0.7061], ["Al", 0.7611, 0.6919, 0.831], ["N", 0.1295, 0.9881, 0.7065], ["N", 0.4167, 0.5204, 0.7896], ["Al", 0.672, 0.493, 0.559], ["N", 0.88, 0.5658, 0.8311], ["Al", 0.7761, 0.9715, 0.82], ["N", 0.1785, 0.4975, 0.8537], ["Al", 0.0554, 0.2804, 0.5665], ["Al", 0.4808, 0.7026, 0.84], ["Al", 0.4307, 0.5904, 0.4998], ["Al", 0.2838, 0.0056, 0.733], ["N", 0.8107, 0.3027, 0.6946], ["Al", 0.0999, 0.8573, 0.6737], ["N", 0.5426, 0.1161, 0.55], ["Al", 0.9957, 0.8066, 0.8223], ["Al", 0.4383, 0.0608, 0.5094], ["Al", 0.2016, 0.8037, 0.789], ["N", 0.4282, 0.0065, 0.7678], ["Al", 0.7901, 0.4629, 0.713], ["Al", 0.4187, 0.8361, 0.7661], ["Al", 0.3817, 0.2023, 0.867], ["N", 0.0299, 0.3596, 0.6171], ["Al", 0.2277, 0.0642, 0.8973], ["N", 0.3032, 0.5464, 0.5313], ["N", 0.1301, 0.6091, 0.4516], ["Al", 0.9956, 0.4786, 0.9407], ["N", 0.0276, 0.7215, 0.8695], ["N", 0.0084, 0.8737, 0.9537], ["N", 0.3527, 0.7862, 0.8151], ["N", 0.9088, 0.147, 0.628], ["Al", 0.4542, 0.2244, 0.7036], ["Al", 0.3277, 0.467, 0.7461], ["N", 0.224, 0.3173, 0.568], ["N", 0.5236, 0.9972, 0.4672], ["O", 0.4124, 0.7589, 0.9603], ["Al", 0.6559, 0.1683, 0.8597], ["N", 0.4436, 0.2417, 0.6475], ["N", 0.1492, 0.5457, 0.9414], ["N", 0.8076, 0.5304, 0.5272], ["N", 0.9198, 0.3966, 0.4524], ["Al", 0.5771, 0.0751, 0.7678], ["Al", 0.3175, 0.8162, 0.6228], ["N", 0.5221, 0.7345, 0.7362], ["N", 0.3415, 0.3251, 0.9783], ["N", 0.6787, 0.8516, 0.5199], ["O", 0.1714, 0.5833, 0.6123], ["Al", 0.3359, 0.5113, 0.8359], ["Al", 0.9067, 0.2298, 0.736], ["N", 0.1859, 0.404, 0.7604], ["N", 0.7805, 0.1137, 0.5509], ["N", 0.8978, 0.3628, 0.968], ["Al", 0.9255, 0.1134, 0.5274], ["O", 0.7116, 0.8674, 0.9417], ["O", 0.3185, 0.5893, 0.7079], ["N", 0.0674, 0.2324, 0.8316], ["O", 0.0021, 0.7481, 0.6984], ["Al", 0.7848, 0.196, 0.5994], ["N", 0.8643, 0.1122, 0.9391], ["Al", 0.9476, 0.2734, 0.6581], ["Al", 0.8445, 0.737, 0.6894], ["Al", 0.5191, 0.5856, 0.6201], ["N", 0.4305, 0.9169, 0.5371], ["N", 0.6196, 0.6903, 0.8065], ["O", 0.865, 0.7852, 0.5587], ["O", 0.431, 0.7068, 0.6393], ["O", 0.5263, 0.2125, 0.8808], ["Al", 0.0665, 0.0179, 0.7567], ["O", 0.558, 0.5215, 0.5239], ["Al", 0.056, 0.5895, 0.8308], ["N", 0.1777, 0.1579, 0.6388], ["O", 0.7947, 0.2497, 0.8711], ["Al", 0.7216, 0.9335, 0.6429], ["N", 0.3007, 0.0254, 0.946], ["Al", 0.5388, 0.3921, 0.4928], ["Al", 0.4171, 0.4059, 0.6596], ["Al", 0.7804, 0.6294, 0.6284], ["N", 0.0861, 0.9296, 0.8042], ["N", 0.8147, 0.7811, 0.7395], ["N", 0.8724, 0.5929, 0.9366], ["N", 0.6846, 0.4632, 0.7597], ["N", 0.4079, 0.741, 0.4843], ["Al", 0.8755, 0.2639, 0.9211], ["N", 0.6874, 0.9564, 0.7741], ["Al", 0.4793, 0.9803, 0.5845], ["N", 0.074, 0.696, 0.7881], ["Al", 0.744, 0.7061, 0.9374], ["N", 0.072, 0.6194, 0.5301], ["Al", 0.3264, 0.8697, 0.9408], ["N", 0.0853, 0.1363, 0.4557], ["Al", 0.9251, 0.6203, 0.5519], ["N", 0.9287, 0.5126, 0.7425], ["N", 0.6577, 0.6278, 0.593], ["Al", 0.777, 0.6161, 0.4822], ["Al", 0.0498, 0.0581, 0.8397], ["Al", 0.1937, 0.3167, 0.6234], ["Al", 0.1636, 0.0227, 0.4882], ["Al", 0.0844, 0.8386, 0.9051], ["O", 0.2753, 0.8471, 0.7444], ["O", 0.0805, 0.5261, 0.6802], ["N", 0.6849, 0.3142, 0.4886], ["N", 0.9523, 0.2812, 0.5228], ["Al", 0.4888, 0.6797, 0.9195], ["N", 0.8003, 0.7917, 0.6408], ["Al", 0.0359, 0.5165, 0.6279], ["Al", 0.1759, 0.5143, 0.4953], ["Al", 0.359, 0.4203, 0.5619], ["O", 0.8429, 0.8295, 0.82], ["Al", 0.658, 0.871, 0.8912], ["Al", 0.0357, 0.2889, 0.4747], ["O", 0.332, 0.2431, 0.8173], ["Al", 0.9719, 0.6741, 0.7458], ["N", 0.1832, 0.3545, 0.4819], ["O", 0.4227, 0.3274, 0.5217], ["N", 0.1058, 0.1554, 0.9712], ["Al", 0.8985, 0.231, 0.8292], ["Al", 0.6924, 0.7834, 0.5719], ["N", 0.6103, 0.6366, 0.9584], ["O", 0.6639, 0.1892, 0.6335], ["Al", 0.9378, 0.7961, 0.6088], ["N", 0.2461, 0.2347, 0.8975], ["Al", 0.6634, 0.2224, 0.5347], ["Al", 0.069, 0.4276, 0.7238], ["Al", 0.5266, 0.8555, 0.495], ["O", 0.5238, 0.5324, 0.6709], ["Al", 0.0449, 0.0641, 0.6143], ["Al", 0.8007, 0.9589, 0.7331], ["O", 0.3294, 0.1211, 0.6995], ["Al", 0.6617, 0.7911, 0.7614], ["O", 0.4545, 0.4805, 0.4598], ["N", 0.4661, 0.4405, 0.6026], ["Al", 0.8417, 0.4658, 0.7876], ["O", 0.6856, 0.0044, 0.8623], ["Al", 0.3363, 0.1106, 0.6432], ["Al", 0.7034, 0.1724, 0.6846], ["Al", 0.2736, 0.2645, 0.5175], ["N", 0.7465, 0.7285, 0.8829], ["N", 0.6367, 0.921, 0.5967], ["N", 0.2454, 0.7967, 0.9006], ["O", 0.786, 0.5844, 0.6785], ["N", 0.0425, 0.9037, 0.6247], ["Al", 0.1297, 0.3333, 0.8727], ["Al", 0.6688, 0.0007, 0.5489], ["O", 0.0511, 0.1131, 0.5621], ["Al", 0.185, 0.2674, 0.7899], ["N", 0.5966, 0.1954, 0.7292], ["Al", 0.3089, 0.8224, 0.523], ["Al", 0.674, 0.2946, 0.7683], ["O", 0.9996, 0.3589, 0.9014], ["O", 0.2652, 0.4262, 0.6529], ["Al", 0.2286, 0.616, 0.8986]]}, "structure_after_r2scan": {"lattice_angstrom": [[11.355, 0.0, 0.0], [0.0, 11.355, 0.0], [0.0, 0.0, 33.755]], "sites_fractional": [["Ga", 0.9692, 0.0215, 0.4336], ["In", 0.2276, 0.2321, 0.427], ["Ga", 0.0156, 0.5018, 0.4201], ["In", 0.2556, 0.7402, 0.434], ["Ga", 0.5058, 0.0045, 0.4168], ["In", 0.7632, 0.2922, 0.4243], ["Ga", 0.5363, 0.5412, 0.417], ["In", 0.7635, 0.7421, 0.4144], ["P", 0.1217, 0.3697, 0.3779], ["P", 0.3842, 0.134, 0.3819], ["P", 0.1085, 0.876, 0.3883], ["P", 0.3897, 0.6417, 0.3803], ["P", 0.6139, 0.3818, 0.3786], ["P", 0.872, 0.1333, 0.3832], ["P", 0.6206, 0.8761, 0.3779], ["P", 0.9024, 0.623, 0.375], ["Ga", 0.0003, 0.2501, 0.3376], ["In", 0.2426, 0.9951, 0.3408], ["Ga", 0.0119, 0.7587, 0.3377], ["In", 0.2563, 0.5049, 0.3384], ["Ga", 0.501, 0.2532, 0.3367], ["In", 0.7535, 0.0054, 0.3364], ["Ga", 0.5011, 0.7531, 0.3354], ["In", 0.7543, 0.5025, 0.336], ["P", 0.1144, 0.125, 0.2943], ["P", 0.3856, 0.375, 0.2943], ["P", 0.1144, 0.625, 0.2943], ["P", 0.3856, 0.875, 0.2943], ["P", 0.6144, 0.125, 0.2943], ["P", 0.8856, 0.375, 0.2943], ["P", 0.6144, 0.625, 0.2943], ["P", 0.8856, 0.875, 0.2943], ["Ga", 0.0, 0.0, 0.2523], ["In", 0.25, 0.25, 0.2523], ["Ga", 0.0, 0.5, 0.2523], ["In", 0.25, 0.75, 0.2523], ["Ga", 0.5, 0.0, 0.2523], ["In", 0.75, 0.25, 0.2523], ["Ga", 0.5, 0.5, 0.2523], ["In", 0.75, 0.75, 0.2523], ["P", 0.1144, 0.375, 0.2102], ["P", 0.3856, 0.125, 0.2102], ["P", 0.1144, 0.875, 0.2102], ["P", 0.3856, 0.625, 0.2102], ["P", 0.6144, 0.375, 0.2102], ["P", 0.8856, 0.125, 0.2102], ["P", 0.6144, 0.875, 0.2102], ["P", 0.8856, 0.625, 0.2102], ["Ga", 0.0, 0.25, 0.1682], ["In", 0.25, 0.0, 0.1682], ["Ga", 0.0, 0.75, 0.1682], ["In", 0.25, 0.5, 0.1682], ["Ga", 0.5, 0.25, 0.1682], ["In", 0.75, 0.0, 0.1682], ["Ga", 0.5, 0.75, 0.1682], ["In", 0.75, 0.5, 0.1682], ["P", 0.1144, 0.125, 0.1261], ["P", 0.3856, 0.375, 0.1261], ["P", 0.1144, 0.625, 0.1261], ["P", 0.3856, 0.875, 0.1261], ["P", 0.6144, 0.125, 0.1261], ["P", 0.8856, 0.375, 0.1261], ["P", 0.6144, 0.625, 0.1261], ["P", 0.8856, 0.875, 0.1261], ["Ga", 0.9964, 0.002, 0.0852], ["In", 0.2435, 0.2556, 0.084], ["Ga", 0.9975, 0.5041, 0.0829], ["In", 0.2569, 0.7437, 0.0837], ["Ga", 0.5053, 0.9929, 0.0829], ["In", 0.749, 0.2466, 0.0818], ["Ga", 0.5013, 0.497, 0.0841], ["In", 0.7481, 0.7551, 0.0803], ["P", 0.1038, 0.3768, 0.0414], ["P", 0.3817, 0.1178, 0.045], ["P", 0.1194, 0.8786, 0.0451], ["P", 0.3819, 0.6072, 0.0404], ["P", 0.616, 0.3796, 0.0376], ["P", 0.8756, 0.1073, 0.0403], ["P", 0.6148, 0.8771, 0.0326], ["P", 0.8847, 0.6286, 0.0353], ["Ga", 0.9842, 0.242, 0.0006], ["In", 0.2222, 0.0266, 0.0016], ["Ga", 0.9975, 0.7775, 0.0001], ["In", 0.2425, 0.4875, 0.9933], ["Ga", 0.4513, 0.2801, 0.0109], ["In", 0.7631, 0.9936, 0.9798], ["Ga", 0.5216, 0.7062, 0.9999], ["In", 0.7624, 0.485, 0.9871], ["N", 0.9201, 0.6039, 0.6063], ["N", 0.883, 0.7235, 0.475], ["N", 0.7259, 0.9965, 0.6877], ["N", 0.6801, 0.3208, 0.5752], ["Al", 0.2111, 0.5731, 0.6647], ["N", 0.1896, 0.0965, 0.7683], ["N", 0.6616, 0.6122, 0.4445], ["O", 0.4009, 0.3502, 0.7131], ["Al", 0.192, 0.6184, 0.5642], ["N", 0.396, 0.5733, 0.8777], ["N", 0.2807, 0.1001, 0.5024], ["Al", 0.832, 0.3727, 0.5019], ["O", 0.6211, 0.1674, 0.8058], ["Al", 0.3167, 0.0677, 0.8036], ["Al", 0.5456, 0.2635, 0.6061], ["Al", 0.2313, 0.2402, 0.951], ["N", 0.1655, 0.8442, 0.4912], ["O", 0.2105, 0.7429, 0.6607], ["N", 0.4946, 0.7949, 0.8834], ["N", 0.9156, 0.9834, 0.488], ["N", 0.0732, 0.9903, 0.8906], ["O", 0.8854, 0.0547, 0.8278], ["N", 0.3662, 0.9498, 0.6254], ["Al", 0.4437, 0.6424, 0.6922], ["N", 0.8335, 0.2799, 0.7826], ["Al", 0.3457, 0.8565, 0.863], ["O", 0.9076, 0.051, 0.7456], ["N", 0.3225, 0.019, 0.8563], ["Al", 0.0027, 0.027, 0.9405], ["Al", 0.8801, 0.6278, 0.8851], ["Al", 0.8331, 0.8505, 0.5043], ["Al", 0.051, 0.7134, 0.4851], ["Al", 0.1404, 0.132, 0.6924], ["Al", 0.5523, 0.5538, 0.7722], ["O", 0.2628, 0.7546, 0.5729], ["N", 0.0319, 0.2497, 0.7057], ["Al", 0.7498, 0.6755, 0.8308], ["N", 0.1203, 0.9719, 0.7064], ["N", 0.4081, 0.5, 0.7884], ["Al", 0.665, 0.4788, 0.558], ["N", 0.8697, 0.5503, 0.8305], ["Al", 0.7662, 0.9559, 0.8195], ["N", 0.1704, 0.483, 0.853], ["Al", 0.0465, 0.2669, 0.5658], ["Al", 0.4713, 0.6862, 0.8402], ["Al", 0.4235, 0.5796, 0.4994], ["Al", 0.2741, 0.9892, 0.7331], ["N", 0.8016, 0.2867, 0.6943], ["Al", 0.0906, 0.8417, 0.6734], ["N", 0.5335, 0.1072, 0.5531], ["Al", 0.9834, 0.7911, 0.8215], ["Al", 0.4282, 0.0499, 0.5123], ["Al", 0.1916, 0.7877, 0.7892], ["N", 0.4183, 0.9895, 0.7677], ["Al", 0.7809, 0.4464, 0.7123], ["Al", 0.4093, 0.8193, 0.7661], ["Al", 0.373, 0.1852, 0.8667], ["N", 0.0206, 0.3446, 0.6166], ["Al", 0.2229, 0.0494, 0.9002], ["N", 0.2959, 0.535, 0.5311], ["N", 0.1251, 0.6003, 0.4516], ["Al", 0.9883, 0.465, 0.9403], ["N", 0.0134, 0.7087, 0.8685], ["N", 0.0042, 0.8609, 0.9535], ["N", 0.3433, 0.7701, 0.8151], ["N", 0.8985, 0.132, 0.628], ["Al", 0.4454, 0.2063, 0.7027], ["Al", 0.3187, 0.4475, 0.7451], ["N", 0.2141, 0.3055, 0.5674], ["N", 0.5133, 0.9902, 0.4691], ["O", 0.3997, 0.7267, 0.9596], ["Al", 0.647, 0.1516, 0.8594], ["N", 0.4344, 0.2223, 0.6465], ["N", 0.1442, 0.525, 0.9408], ["N", 0.8002, 0.5181, 0.5264], ["N", 0.9139, 0.3877, 0.4521], ["Al", 0.5674, 0.0585, 0.7672], ["Al", 0.3088, 0.799, 0.6229], ["N", 0.5123, 0.7167, 0.7357], ["N", 0.3362, 0.3284, 0.9775], ["N", 0.6722, 0.8427, 0.5196], ["O", 0.1627, 0.5681, 0.6119], ["Al", 0.328, 0.4937, 0.8346], ["Al", 0.897, 0.213, 0.7356], ["N", 0.1768, 0.3857, 0.7598], ["N", 0.7724, 0.1006, 0.5501], ["N", 0.8907, 0.3507, 0.9677], ["Al", 0.9175, 0.1014, 0.5266], ["O", 0.7051, 0.854, 0.9409], ["O", 0.3097, 0.5712, 0.7073], ["N", 0.0582, 0.216, 0.8312], ["O", 0.9925, 0.7326, 0.6981], ["Al", 0.7761, 0.1838, 0.5988], ["N", 0.859, 0.0993, 0.9397], ["Al", 0.9385, 0.258, 0.6577], ["Al", 0.8353, 0.7202, 0.689], ["Al", 0.5103, 0.5669, 0.6193], ["N", 0.4259, 0.9032, 0.5383], ["N", 0.6084, 0.6739, 0.806], ["O", 0.8566, 0.7719, 0.5586], ["O", 0.4214, 0.6881, 0.6386], ["O", 0.5178, 0.1972, 0.8802], ["Al", 0.0573, 0.0009, 0.7566], ["O", 0.5493, 0.5075, 0.5235], ["Al", 0.0461, 0.5759, 0.8309], ["N", 0.1681, 0.1422, 0.6382], ["O", 0.7858, 0.2333, 0.8709], ["Al", 0.7127, 0.9171, 0.643], ["N", 0.2965, 0.9902, 0.945], ["Al", 0.5297, 0.38, 0.4916], ["Al", 0.4095, 0.3869, 0.658], ["Al", 0.7711, 0.6143, 0.6277], ["N", 0.0767, 0.9131, 0.8042], ["N", 0.8044, 0.7644, 0.739], ["N", 0.8675, 0.5814, 0.9365], ["N", 0.676, 0.4467, 0.7592], ["N", 0.4014, 0.7312, 0.4846], ["Al", 0.868, 0.2507, 0.9211], ["N", 0.6771, 0.9394, 0.7736], ["Al", 0.4721, 0.9646, 0.5861], ["N", 0.064, 0.6805, 0.7877], ["Al", 0.7384, 0.6938, 0.9373], ["N", 0.0643, 0.6073, 0.5298], ["Al", 0.3125, 0.8362, 0.9406], ["N", 0.0832, 0.1277, 0.4544], ["Al", 0.9172, 0.6081, 0.5513], ["N", 0.9195, 0.4958, 0.7421], ["N", 0.6482, 0.6131, 0.5922], ["Al", 0.7718, 0.6058, 0.4815], ["Al", 0.0429, 0.0418, 0.8399], ["Al", 0.1847, 0.3016, 0.6227], ["Al", 0.1554, 0.0111, 0.4879], ["Al", 0.0755, 0.8224, 0.9043], ["O", 0.2656, 0.831, 0.7447], ["O", 0.0719, 0.5093, 0.6798], ["N", 0.677, 0.3031, 0.4878], ["N", 0.9443, 0.2686, 0.5219], ["Al", 0.4841, 0.6575, 0.919], ["N", 0.7913, 0.7756, 0.6407], ["Al", 0.0269, 0.5016, 0.6275], ["Al", 0.1687, 0.5035, 0.4949], ["Al", 0.35, 0.4066, 0.561], ["O", 0.8308, 0.8132, 0.8191], ["Al", 0.6472, 0.8544, 0.8911], ["Al", 0.0286, 0.2778, 0.474], ["O", 0.3228, 0.2254, 0.817], ["Al", 0.9626, 0.6572, 0.7454], ["N", 0.1762, 0.3435, 0.4811], ["O", 0.4128, 0.3145, 0.5203], ["N", 0.1026, 0.1494, 0.9697], ["Al", 0.8893, 0.2141, 0.8289], ["Al", 0.6852, 0.7698, 0.5708], ["N", 0.6064, 0.6224, 0.9585], ["O", 0.6554, 0.1744, 0.6329], ["Al", 0.9284, 0.7807, 0.6086], ["N", 0.2388, 0.2223, 0.8972], ["Al", 0.6563, 0.2105, 0.5339], ["Al", 0.0595, 0.411, 0.7234], ["Al", 0.5196, 0.8458, 0.4954], ["O", 0.5148, 0.5146, 0.6701], ["Al", 0.0345, 0.0497, 0.6138], ["Al", 0.7909, 0.942, 0.7327], ["O", 0.3192, 0.1043, 0.6992], ["Al", 0.6519, 0.7743, 0.761], ["O", 0.4475, 0.4713, 0.4589], ["N", 0.4574, 0.4211, 0.6019], ["Al", 0.832, 0.4497, 0.787], ["O", 0.6753, 0.9877, 0.8618], ["Al", 0.3261, 0.0936, 0.6432], ["Al", 0.6947, 0.1563, 0.6838], ["Al", 0.2638, 0.2507, 0.5169], ["N", 0.7363, 0.7119, 0.8826], ["N", 0.6293, 0.906, 0.5967], ["N", 0.2339, 0.7711, 0.8989], ["O", 0.7774, 0.5674, 0.6777], ["N", 0.0319, 0.8893, 0.6246], ["Al", 0.1203, 0.3183, 0.8715], ["Al", 0.6595, 0.9889, 0.5495], ["O", 0.0404, 0.1009, 0.5621], ["Al", 0.1762, 0.2492, 0.7895], ["N", 0.5881, 0.179, 0.7285], ["Al", 0.302, 0.8115, 0.5234], ["Al", 0.6648, 0.2782, 0.7678], ["O", 0.9915, 0.3446, 0.9007], ["O", 0.2574, 0.4097, 0.6522], ["Al", 0.2245, 0.5944, 0.8982]]}, "definitions": "The barrier for holes is the channel's valence edge less the insulator's, and that for electrons is the insulator's conduction edge less the channel's. By our own rule, the glass's valence edge passes over one filled level for every 20 anions, which in oxides usually puts it 0.2 to 0.7 eV under the highest, and with nitrogen can put it further. Its conduction edge passes over up to as many empty levels that are spread over fewer than ten atoms.", "run_times": ["r²SCAN and HSE06 on the channel's crystal in our DFT code (8 atoms): 85 s on 16 vCPUs (Intel Xeon).", "melt, quench and vibrations of the glass with PET-MAD, 6 runs (135 atoms): 2,981 to 3,969 s each on 4 vCPUs (AMD EPYC).", "r²SCAN relaxation of the glass in our DFT code, 6 runs (135 atoms): 101 to 313 s each on 16 vCPUs (AMD EPYC, Intel Xeon).", "levels of the glass in our DFT code, once with HSE06 and twice with dielectric-dependent PBE0, 6 runs (135 atoms): 125 to 267 s each on 16 vCPUs (AMD EPYC).", "melt and quench of the insulator on the channel with PET-MAD, 10 runs (274 atoms): 1,048 to 1,700 s each on 16 vCPUs (AMD EPYC, Intel Xeon).", "r²SCAN relaxation of the stack in our DFT code, 10 runs (274 atoms): 141 to 676 s each on 16 vCPUs (AMD EPYC, Intel Xeon)."]}